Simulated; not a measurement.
{"title": "CH₃F breaking its C–F bond, on bare Al(111)", "sort": "an etchant's dissociation", "process": "chemical etching, by neutral molecules or atoms in a vacuum, with no ions, light or solvent", "equation": "the surface + CH₃F(g) → CH₃ (on 1 Al) + F (on 1 Al)", "notation": "A star marks an atom that is bound to the rest of the solid, a dot a dangling bond, and (g) one molecule or atom in the gas.", "surface": "bare Al(111).", "molecules": ["CH₃F, fluoromethane"], "series": [{"series": "A molecule breaks one of its bonds on a bare surface (the surface: bare Al(111))", "what_changes": "the etchant", "here": "CH₃F"}, {"series": "A molecule breaks one of its bonds on a bare surface (the etchant: CH₃F)", "what_changes": "the surface and its site", "here": "bare Al(111)"}], "method": {"slab": "The slab was cut from the bulk crystal, with 4 atomic layers. The lowest 2 are held at the bulk's places. For this record DFT relaxed all but the 32 held atoms of the slab's 64 (Al₆₄), in a periodic cell of 11.28 by 11.28 Å at 120° (1.10 nm²) that is 25 Å high.", "dft": "Plane-wave PAW DFT, with a cutoff of 570 eV (around which the plane waves fade out), a 3×3 mesh of k-points centred on Γ, Gaussian smearing of 0.2 eV and a dipole correction. Each gas is one molecule in a box, at the same cutoff. Structures were converged on r²SCAN+rVV10's own forces, to 0.03 eV/Å unless a doubt says otherwise, by our optimiser, in which a learned potential only chooses the next point. Each energy is then a single point with a search for lower electronic states, magnetic ones included. The values in rev-vdW-DF2 and RPBE are such single points on r²SCAN+rVV10's structures, and not those methods' own minima or saddles. RPBE has no dispersion term, so can put a state that dispersion binds, as it does a large adsorbed molecule, far too high.", "search": "Paths were searched with the potential PET-MAD (PET-MAD-S 1.6, learned from r²SCAN without spin), with D3(BJ) added. From 2 choices of reacting atoms it relaxed 102 poses with the bonds half made, tried to climb from 16 of them to saddles, and drove the bonds from 10 other starts, and found 17 paths, repeats included. The choices were of these sorts: with only F drawn to Al; with F drawn to Al and C to Al. 2 of the lowest paths were then tried in DFT. The record gives one that runs downhill from the gas if there is one, and otherwise the lowest, preferring those without side reactions. Each saddle has a negative curvature in DFT, and was followed down on both sides. A lower path, or another reaction altogether, may exist. Any barrier between the gas and the path's start wasn't searched for in DFT. Beside those counts, a second search from 36 new starts, with another learned potential, offered DFT no further path. The lowest product was sought from poses of the whole gas, and then by 404 relaxations in another learned potential, with the fragments set down at random sites or as in like cases' products. DFT relaxed 4 of the forms that those searches gave. The times that are listed leave out those searches' runs on the potentials.", "zero_point_terms": "They are harmonic, from the vibrations of 7 atoms at and around the reacting bonds, with all the others held.", "warnings": "The optimiser's points go through the program's interface for dynamics, which can warn of a trajectory's energy whenever the search jumps to an unrelated structure. A real change of electronic state at a given structure shows against its single point, and is then listed as a doubt."}, "known_errors": ["This sort of step hasn't been checked against measurements. Where 17 saddles from the same search were set against experiments, mostly for small molecules on silicon and metals, r²SCAN+rVV10's energy from the gas was off by 0.38 eV on average (70% of their mean size), and too low in 16. In a related check of 14 measured bonds of H, O, Cl and I atoms to metals, r²SCAN+rVV10 overbound by a mean 12% (28% in the four with a halogen), where RPBE erred by 5%.", "In a random 44 steps with a whole barrier, a harder search from another seed moved that by a mean 0.04 eV (3%), and lowered no highest saddle by over 0.05 eV, but in two it found only a barrier 0.3 or 0.5 eV (5 or 48%) higher. Of eight with a partial or stray path, it lowered one by 1.05 eV (75% of those barriers' mean). Of 11 with no barrier, it gave a saddle in one. ", "Energies are electronic ones, extrapolated to no smearing, with no zero-point, thermal or entropy terms and no spin–orbit coupling. They hold for this slab and coverage, and the slab's size wasn't varied for this case."], "reacting_bonds": {"mechanism_searched": "One C–F bond parts. The halves were drawn towards open atoms of the surface, but are free to end anywhere, or to part further.", "site_and_mechanism": "with F drawn to Al and C to Al", "bonds_to_break": ["F69–C65"], "pairs_that_the_search_drew_together": ["Al49–F69", "Al50–C65"]}, "outcome": "One saddle was found on the path.", "values": [{"quantity": "barrier", "definition": "The energy of the saddle less that of the path's start.", "eV": {"r²SCAN+rVV10": 0.61, "rev-vdW-DF2": 0.55, "RPBE": 0.69}, "agreement": "The slab's 2 methods with dispersion span 0.06 eV, or 10% of r²SCAN+rVV10's value.", "zero_point_term_to_add_eV": {"r²SCAN+rVV10": -0.1}}, {"quantity": "saddle's energy from the gas", "definition": "The energy of the saddle less that of the reactants apart. It's negative where the saddle lies below the gas's level.", "eV": {"r²SCAN+rVV10": 0.41, "rev-vdW-DF2": 0.37, "RPBE": 0.77}, "agreement": "The slab's 2 methods with dispersion agree on the sign, and span 0.04 eV, or 10% of r²SCAN+rVV10's value. RPBE, without dispersion, has the same sign as r²SCAN+rVV10.", "zero_point_term_to_add_eV": {"r²SCAN+rVV10": -0.07}}, {"quantity": "reverse barrier", "definition": "The energy of the saddle less that of the path's end.", "eV": {"r²SCAN+rVV10": 2.47, "rev-vdW-DF2": 2.38, "RPBE": 2.29}, "agreement": "The slab's 2 methods with dispersion span 0.09 eV, or 4% of r²SCAN+rVV10's value.", "zero_point_term_to_add_eV": {"r²SCAN+rVV10": -0.01}}, {"quantity": "largest rise", "definition": "Each method's own largest rise from one state to a later one, between the reactants and the products, among the states that it calculated. In r²SCAN+rVV10 it's from the path's start to the saddle.", "eV": {"r²SCAN+rVV10": 0.61, "rev-vdW-DF2": 0.55, "RPBE": 0.77}, "agreement": "The slab's 2 methods with dispersion span 0.06 eV, or 10% of r²SCAN+rVV10's value.", "zero_point_term_to_add_eV": {"r²SCAN+rVV10": -0.1}}, {"quantity": "adsorption energy", "definition": "The energy of the path's start less that of the reactants apart. It's negative where the gas binds, before it reacts. Only places near the reacting sites were searched.", "eV": {"r²SCAN+rVV10": -0.2, "rev-vdW-DF2": -0.18, "RPBE": 0.08}, "agreement": "The slab's 2 methods with dispersion agree on the sign, and span 0.02 eV, or 10% of r²SCAN+rVV10's value. RPBE, without dispersion, has the opposite sign to r²SCAN+rVV10.", "zero_point_term_to_add_eV": {"r²SCAN+rVV10": 0.03}}, {"quantity": "reaction energy", "definition": "The energy of the path's end less that of the reactants apart. It's negative where the step releases energy. The product is the minimum in which this path ends, and may not be the lowest.", "eV": {"r²SCAN+rVV10": -2.05, "rev-vdW-DF2": -2.01, "RPBE": -1.52}, "agreement": "The slab's 2 methods with dispersion agree on the sign, and span 0.04 eV, or 2% of r²SCAN+rVV10's value. RPBE, without dispersion, has the same sign as r²SCAN+rVV10.", "zero_point_term_to_add_eV": {"r²SCAN+rVV10": -0.06}}], "rate_constants": {"about": "log₁₀ of rates in s⁻¹ over one saddle at one site, by harmonic transition-state theory. Each takes its method's energies, and r²SCAN+rVV10's quantum vibrations of the atoms that the zero-point terms cover, with those under 50 cm⁻¹ raised to that. The spread is that of the methods with dispersion. It isn't the whole error, since tunnelling, other paths, anharmonic motion and the other atoms' entropy are left out. None is given where a barrier is too low for the theory, or from a molecule that the method binds by under 3kT. They haven't been checked against measurements, and aren't rates of growth or etching.", "tables": [{"of": "From the gas over the saddle. It's for a free site and an ideal gas at 1 Torr, and holds while adsorbed molecules mostly desorb again. None is given where they would mostly fill the site.", "rates": [{"celsius": 25, "log10_per_second": {"r²SCAN+rVV10": -3.3, "rev-vdW-DF2": -2.5, "RPBE": -9.3}, "spread_in_decades": 0.8}, {"celsius": 250, "log10_per_second": {"r²SCAN+rVV10": -0.4, "rev-vdW-DF2": 0.1, "RPBE": -3.8}, "spread_in_decades": 0.5}, {"celsius": 600, "log10_per_second": {"r²SCAN+rVV10": 1.5, "rev-vdW-DF2": 1.7, "RPBE": -0.6}, "spread_in_decades": 0.2}]}, {"of": "From the path's start over the saddle. The molecule can desorb instead, so this doesn't rank gases by how readily they react.", "rates": [{"celsius": 25, "log10_per_second": {"r²SCAN+rVV10": 3.5, "rev-vdW-DF2": 4.5, "RPBE": null}, "spread_in_decades": 1.0}, {"celsius": 250, "log10_per_second": {"r²SCAN+rVV10": 7.3, "rev-vdW-DF2": 7.9, "RPBE": null}, "spread_in_decades": 0.6}]}, {"of": "Backwards from the path's end over the saddle.", "rates": [{"celsius": 25, "log10_per_second": {"r²SCAN+rVV10": -28.5, "rev-vdW-DF2": -27.0, "RPBE": -25.5}, "spread_in_decades": 1.5}, {"celsius": 250, "log10_per_second": {"r²SCAN+rVV10": -10.4, "rev-vdW-DF2": -9.6, "RPBE": -8.7}, "spread_in_decades": 0.8}, {"celsius": 600, "log10_per_second": {"r²SCAN+rVV10": -0.8, "rev-vdW-DF2": -0.3, "RPBE": 0.2}, "spread_in_decades": 0.5}]}]}, "notes": ["A separate search over sites and conformers found no product of this equation alone that lies more than 0.05 eV below this path's."], "states": {"about": "All of these are r²SCAN+rVV10's, unless a key names another method. An atom's number is its place in the cell, and a bonded neighbour is any atom within about 1.3 times the sum of the covalent radii, which at a saddle can be a mere contact. Energies count from the surface before the step, with any arriving gas far away. An imaginary wavenumber is from DFT's curvature along a direction that the optimiser's model gave, so its size is a lower limit. Stiff vibrations are the harmonic ones above 1300 cm⁻¹, of the atoms around the reacting bonds alone. Bader's charges are left out where their basins were doubtful, and on a slab with covalent bonds between like atoms, where their signs can mislead. Löwdin's are on another scale, and are too positive by the electrons that their orbitals miss, as their mean shows. Atoms' moments are Hirshfeld's. Where a molecule has no bound empty level, its LUMO is a state of its box. The dipole is the whole cell's, and is positive where its positive end is on top.", "in_order": [{"state": "the surface before the step", "is": "a minimum", "bonded_neighbours_Å": {"Al49": "9 Al at 2.82 to 2.83", "Al50": "9 Al at 2.82 to 2.83"}, "loewdin_charges_e": {"Al49": 0.05, "Al50": 0.05, "mean of all atoms": 0.05}, "work_function_eV": 4.14, "dipole_e_Å": 0.0}, {"state": "the arriving gas", "is": "a molecule of CH₃F", "lengths_Å": {"F69–C65": 1.39}, "stiff_vibrations_per_cm": [1481, 1491, 1491, 3025, 3110, 3112], "bonded_neighbours_Å": {"C65": "H67 1.09, H68 1.09, H66 1.09, F69 1.39", "F69": "C65 1.39"}, "bader_charges_e": {"C65": 0.62, "F69": -0.67}, "loewdin_charges_e": {"C65": -0.08, "F69": -0.31, "mean of all atoms": 0.05}, "homo_lumo_gap_eV": {"r²SCAN+rVV10": 8.36}}, {"state": "the path's start", "is": "a minimum", "energy_eV": -0.2, "lengths_Å": {"F69–C65": 1.4, "Al49–F69": 3.92, "Al50–C65": 3.71}, "stiff_vibrations_per_cm": [1471, 1482, 1483, 3026, 3115, 3126], "bonded_neighbours_Å": {"Al49": "9 Al at 2.82 to 2.83", "Al50": "9 Al at 2.82 to 2.84", "C65": "H66 1.09, H68 1.09, H67 1.09, F69 1.40", "F69": "C65 1.40"}, "loewdin_charges_e": {"Al49": 0.06, "Al50": 0.11, "C65": -0.09, "F69": -0.28, "mean of all atoms": 0.05}, "work_function_eV": 3.7, "dipole_e_Å": 0.27}, {"state": "the saddle", "is": "a saddle", "energy_eV": 0.41, "lengths_Å": {"F69–C65": 1.8, "Al49–F69": 3.44, "Al50–C65": 3.3}, "imaginary_wavenumber_per_cm": 718, "stiff_vibrations_per_cm": [1417, 1420, 3103, 3272, 3286], "bonded_neighbours_Å": {"Al49": "9 Al at 2.81 to 2.85", "Al50": "F69 1.83, 9 Al at 2.84 to 3.04", "C65": "H66 1.08, H67 1.08, H68 1.08", "F69": "Al50 1.83"}, "loewdin_charges_e": {"Al49": 0.05, "Al50": 0.36, "C65": -0.24, "F69": -0.39, "mean of all atoms": 0.05}, "moments_muB": {"cell": 0.42, "Al49": 0.0, "Al50": 0.02, "C65": 0.26, "F69": 0.03}, "work_function_eV": 3.6, "dipole_e_Å": 0.33}, {"state": "the path's end", "is": "a minimum", "energy_eV": -2.05, "lengths_Å": {"F69–C65": 3.15, "Al49–F69": 3.39, "Al50–C65": 3.69}, "stiff_vibrations_per_cm": [1424, 1432, 3001, 3083, 3109], "bonded_neighbours_Å": {"Al49": "9 Al at 2.77 to 2.86", "Al50": "F69 1.69, 9 Al at 2.84 to 3.06", "C65": "H66 1.09, H67 1.09, H68 1.09, Al51 2.00", "F69": "Al50 1.69"}, "loewdin_charges_e": {"Al49": 0.07, "Al50": 0.51, "C65": -0.77, "F69": -0.54, "mean of all atoms": 0.05}, "work_function_eV": 4.55, "dipole_e_Å": -0.27, "other_bonds_since_the_reactants": "Al50–F69 and Al51–C65 formed"}]}, "structures": {"about": "Positions in Å of the reacting groups and the atoms that hold them, with the vacuum along +z. The minima and saddles are r²SCAN+rVV10's. The slab is periodic in its plane, so two bonded atoms may be printed a cell apart.", "the path's start": "Al49 0.00 6.51 12.90; Al50 -1.41 8.96 12.91; Al51 -2.82 11.40 12.89; C65 -2.29 9.59 16.45; H66 -2.07 9.43 17.51; H67 -3.27 9.20 16.19; H68 -2.24 10.65 16.20; F69 -1.33 8.91 15.70", "the saddle": "Al49 0.01 6.51 12.88; Al50 -1.41 8.96 13.18; Al51 -2.82 11.41 12.87; C65 -2.21 9.75 16.29; H66 -1.72 9.28 17.13; H67 -3.22 9.43 16.06; H68 -1.95 10.77 16.05; F69 -1.30 8.88 15.01", "the path's end": "Al49 0.02 6.49 12.84; Al50 -1.39 8.93 13.21; Al51 -2.85 11.45 13.34; C65 -2.91 11.52 15.35; H66 -2.94 10.51 15.76; H67 -3.78 12.08 15.70; H68 -2.01 12.01 15.73; F69 -1.35 8.81 14.89"}, "run_times": ["search for the step's paths with the learned potential PET-MAD and D3(BJ) (69 atoms): 1,036 s on 16 vCPUs (AMD EPYC).", "starts for a second search with the learned potential PET-MAD and D3(BJ) (69 atoms): 452 s on 8 vCPUs (AMD EPYC).", "searches for saddles and their ends with a learned potential, and not DFT (69 atoms): 52 s on one shared H100.", "r²SCAN+rVV10 relaxation, with the learned potential PET-MAD choosing the steps, 6 runs (64 to 69 atoms): 68 to 215 s each on 16 vCPUs (AMD EPYC 9755, Intel Xeon, Intel Xeon 6975P-C).", "r²SCAN+rVV10 single point, with a search for lower electronic states, 14 runs (64 to 69 atoms): 129 to 422 s each on 16 vCPUs (AMD EPYC, AMD EPYC 9755, AMD EPYC 9R45, Intel Xeon, Intel Xeon 6975P-C, Intel Xeon Platinum 8488C).", "r²SCAN+rVV10 relaxation of a molecule in the DFT code, with the learned potential PET-MAD choosing the steps (5 atoms): 12 s on 8 vCPUs (AMD EPYC).", "r²SCAN+rVV10 single point of a molecule in the DFT code, with a search for lower electronic states (5 atoms): 22 s on 8 vCPUs (AMD EPYC).", "r²SCAN+rVV10 search for saddles and their ends in the DFT code, with the learned potential PET-MAD choosing the steps, 2 runs (69 atoms): 7,547 to 37,428 s each on 16 vCPUs (Intel Xeon).", "rev-vdW-DF2 single point of a molecule in the DFT code, with a search for lower electronic states (5 atoms): 15 s on 8 vCPUs (AMD EPYC).", "RPBE single point of a molecule in the DFT code, with a search for lower electronic states (5 atoms): 9 s on 8 vCPUs (AMD EPYC).", "rev-vdW-DF2 single point, with a search for lower electronic states (64 atoms): 142 s on 16 vCPUs (Intel Xeon).", "RPBE single point, with a search for lower electronic states (64 atoms): 159 s on 16 vCPUs (Intel Xeon).", "rev-vdW-DF2 single points on 3 structures in the DFT code, with a search for lower electronic states (69 atoms): 335 s on 16 vCPUs (AMD EPYC).", "RPBE single points on 3 structures in the DFT code, with a search for lower electronic states (69 atoms): 598 s on 16 vCPUs (Intel Xeon).", "r²SCAN+rVV10 force constants by finite differences in the DFT code, 4 runs (64 to 69 atoms): 200 to 1,189 s each on 16 vCPUs (AMD EPYC, Intel Xeon).", "r²SCAN+rVV10 force constants by finite differences in the DFT code (5 atoms): 70 s on 8 vCPUs (AMD EPYC)."]}